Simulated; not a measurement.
{"formula": "Li4UO5", "space_group": "I4/m", "property": "surface energy and band edges", "of": {"face": "(0 0 1)", "termination": "Li4UO5, with Li4UO5 at 2.22 Å beneath it as cut"}, "method": {"name": "r²SCAN on a slab, with HSE06 for the band edges that are marked so", "program": "dft", "known_error": "In our tests on ten faces, ionisation energies were on average 0.4 eV off in HSE06 and 0.8 in r²SCAN, and up to 1.1 and 1.7 too low (MgO), and seven faces' affinities 0.3 and 0.4 eV off on average, and up to 0.9 and 1.2; the surface energy is untested."}, "notes": ["The band edges are the crystal's own, and leave out the face's states in the gap.", "The cut breaks 17.9 Li–O (2.23 Å) and 4.5 U–O (2.22 Å) bonds per nm², for the two new faces together.", "The slab is bare and stoichiometric. A learned potential (PET-OMat) chose its cut and starting positions, from which r²SCAN relaxed it, with its middle held. A reconstruction may have been missed.", "The remaining notes are on the crystal's structure and ground state.", "Where empty 5f levels set the gap, that in r²SCAN can be far narrower than a hybrid functional's, and we haven't tested it against measurement.", "With spin–orbit coupling a gap in r²SCAN is usually too narrow, so it needn't be nearer the real one than the gap without."], "caution": "The crystal's structure or ground state is in some doubt; see the notes after the results.", "structure": {"cell": {"a": 6.689, "c": 4.44}, "sites": [["Li", "8h", 0.1854, 0.4191, 0], ["U", "2a", 0, 0, 0], ["O", "2b", 0, 0, 0.5], ["O", "8h", 0.0868, 0.7112, 0]], "relaxed_in": "r²SCAN", "starting_structure": "a calculated one from the Materials Project", "slab": {"atoms": 80, "thickness_A": 17.8, "surface_cell": {"a": 6.69, "b": 6.69, "gamma": 90.0}}}, "values": {"surface_energy_J_per_m2": 0.66, "ionisation_energy_eV": 5.02, "electron_affinity_eV": 2.66, "ionisation_energy_hse06_eV": 5.8, "electron_affinity_hse06_eV": 1.76, "gap_at_face_eV": 2.22, "empty_surface_states_below_conduction_bottom_eV": 0.13, "tensile_surface_stress_averaged_over_directions_N_per_m": 1.0, "outer_atoms_move_out_from_slab_middle_A": {"O": {"least": -0.17, "greatest": 0.01}, "Li": -0.16, "U": 0.03}}, "ground_state": {"method": "r²SCAN", "program": "dft", "energy_above_hull_meV_per_atom": 0, "magnetic_order": "none"}, "notes_on_the_results": {"notes": ["The band edges in HSE06 rest on its gap for the crystal, of 4.04 eV. Spin–orbit coupling, which is left out, may narrow this gap, as it does those of UO₃'s forms by 0.4 to 1.0 eV (Wei et al., 2025). Without it, HSE06's gaps for four of those are 0.3 to 1.3 eV wider than the measured ones.", "The values leave out spin–orbit coupling, which takes the crystal's gap from 2.36 to 1.94 eV, and can move both band edges.", "The remaining notes are on the crystal's structure and ground state.", "Learned potentials relaxed some other structures of this formula and put them higher, and DFT didn't calculate them, so one may still be lower."]}, "run_times": {"this_property": ["The learned potential PET-OMat, first guess at the structure, which DFT may not use (10 atoms): 11 s on 4 vCPUs (AMD EPYC).", "The learned potential PET-OMat, screening and relaxations of candidate slabs, 3 runs (at most 128 atoms): from 67 s (1 face) to 11 min (14 faces) on 16 vCPUs (AMD EPYC), summing to 13 min.", "r²SCAN relaxation in a fixed cell, 6 runs (cell with vacuum): from 11 s (30 atoms, 16 k-points, 5 steps) to 24 s (50 atoms, 16 k-points, 7 steps) on 16 vCPUs (AMD EPYC), summing to 1.9 min.", "r²SCAN single point, 8 runs: from 10 s (10 atoms, 99 k-points) to 23 s (30 atoms, 9 k-points, cell with vacuum) on 4 vCPUs (AMD EPYC), summing to 2.1 min.", "r²SCAN single point, 5 runs (cell with vacuum): from 11 s (30 atoms, 16 k-points) to 20 s (50 atoms, 16 k-points) on 16 vCPUs (AMD EPYC), summing to 79 s.", "r²SCAN single point with band energies, 3 runs (cell with vacuum): from 22 s (80 atoms, 9 k-points, bands at 11 k-points) to 37 s (50 atoms, 16 k-points, bands at 38 k-points) on 16 vCPUs (AMD EPYC), summing to 86 s.", "r²SCAN single point with band energies, 2 runs (10 atoms, bands at 1 k-point): 6 s (5×5×5 k-mesh) and 6 s (81 k-points) on 4 vCPUs (AMD EPYC).", "HSE06 single point with band energies (10 atoms, 5×5×5 k-mesh, bands at 5 k-points): 47 s on 16 vCPUs (AMD EPYC).", "HSE06 single point, 3 runs (cell with vacuum): from 67 s to 3.3 min (both of those: 30 atoms, 9 k-points) on 16 vCPUs, summing to 7.3 min.", "Together these used 7.0 vCPU-hours.", "These runs were for 3 cuts of its faces together."]}}